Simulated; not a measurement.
{"formula": "NiGeO3", "space_group": "R-3", "property": "band gap and magnetic moments under pressure", "method": {"name": "r²SCAN+U (U = 2.4 eV on Ni), from cells of slightly less and more volume with the shape and atoms relaxed, at 0 K", "program": "dft", "known_error": "In our tests of r²SCAN on nine mostly stiff crystals without moments, the gap's dE/d ln V was on average 1.0 eV from the measured one and its dE/dP 7 meV per GPa, though a soft crystal's error per GPa can be many times that, and those tests say nothing of a magnet's slopes."}, "notes": ["The remaining notes are on the crystal's structure and ground state.", "In our tests on oxides of divalent Mn or Ni, the gap in r²SCAN with a U was mostly too narrow, by up to 1.8 eV.", "r²SCAN+U can choose the wrong magnetic order, or give one to a crystal that really has none."], "structure": {"cell": {"a": 4.929, "c": 13.738}, "sites": [["Ni", "6c", 0, 0, 0.1448], ["Ge", "6c", 0, 0, 0.3469], ["O", "18f", 0.0185, 0.3736, 0.9231]], "relaxed_in": "r²SCAN+U (U = 2.4 eV on Ni)", "starting_structure": "a calculated one from the Alexandria database"}, "values": {"gap_slope_with_pressure_meV_per_GPa": 31.6, "gap_slope_with_log_volume_eV": -6.76, "least_direct_gap_slope_with_log_volume_eV": -6.72, "log_moment_slope_with_log_volume": 0.0, "hydrostatic_bulk_modulus_GPa": 214}, "ground_state": {"method": "r²SCAN+U", "program": "dft", "energy_above_hull_meV_per_atom": 25, "band_gap_eV": 3.7, "magnetic_order": "antiferromagnetic"}, "notes_on_the_results": {"notes": ["With 2% less and more volume (steps of 0.02 in ln V), and the shape and atoms relaxed, in the same magnetic order, the pressure changes by +4.48 and −4.09 GPa, which is a bulk modulus of 214 GPa. Each 1% of volume changes a by 0.29% and c by 0.43%.", "The r²SCAN+U gap changes by +135 meV when squeezed and by −135 meV when stretched, so dE/d ln V is −6.76 eV and dE/dP is 31.6 meV per GPa.", "The least direct gap changes by +134 meV when squeezed and by −135 meV when stretched, so its dE/d ln V is −6.72 eV and its dE/dP is 31.4 meV per GPa.", "The integral of the spin density's size, which is 0.40 μB per atom, changes by 0.00% when squeezed and by 0.00% when stretched, so d ln m/d ln V is 0.00."]}, "run_times": {"this_property": ["r²SCAN+U relaxation in a fixed cell, 5 runs (20 atoms, 242 k-points, spin-polarised): from 11 s (3 steps) to 22 s (4 steps) on 16 vCPUs (AMD EPYC), summing to 90 s.", "r²SCAN+U single point with band energies, 3 runs (20 atoms, 242 k-points, bands at 34 k-points, spin-polarised): 16 to 17 s each on 16 vCPUs (AMD EPYC), summing to 49 s.", "Together these used 37 vCPU-minutes."]}}